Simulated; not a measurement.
{"material": "amorphous SiO₂/largely crystalline HfO₂ with an oxide layer of 50% Ge and 50% Lu", "family": "dipole layers between amorphous silica and largely crystalline hafnia", "design": {"dopant": "Ge", "codopant": "Lu", "share": 50}, "added_cations_1e14_per_cm2": {"Ge": 3.63, "Lu": 3.63}, "method": "Learned potentials made this structure. NEP89 quenched the two films, and PET-MAD relaxed them, and then, with every mass set to 25 u, melted the middle of the stack at 5000 K, held it at 3200 K for 4.5 ps, cooled it to 1400 K in 9 ps and then to 100 K, and relaxed it. r²SCAN at 500 eV (PAW, Γ point, dipole correction) then relaxed it for up to 12 steps, towards 0.12 eV/Å. Atoms tagged 0 stayed where the potentials put them, and those tagged 2 moved as one body. The undoped stacks' and crystalline oxides' values were calculated beforehand in the DFT code, with the same PAW files. A threshold shift is the vacuum step of a blank, which is the same stack with a layer of HfO₂, less this stack's.", "check_against_measurements": "This method missed its check: for six elements, differences between mean shifts were 0.32 V off, where 0.25 was allowed and predicting no change gives 0.44. That supports a large change's direction, and not its size. The other quantities are unchecked. No measured shift was compared for Ge. No measured shift was compared for Lu.", "limits": "There is no silicon channel, gate metal or fixed charge, and the layer was put at the interface by hand. The potentials have no explicit long-range electrostatics. PET-MAD's energies favour large dipoles more than r²SCAN's do, so it probably exaggerates differences between layers. The slab's free faces can set its gap. The melt's height is fixed by an assumed volume for each oxide, which the added thickness mostly repeats.", "note": "This is one small glass. Its step scatters from glass to glass by 0.6 to 1.2 V, depending on the layer, so only the mean of many is a prediction. A state's shares are as the DFT code divides it among the atoms, and another division would give other shares.", "zero_of_the_shifts": "The blank only adds HfO₂ to HfO₂, which should shift nothing, yet its vacuum step lies 0.26 ± 0.05 V from that of the stack with no layer, for an unknown cause. So the zero of these shifts is unsure by about that much, and those from the blank were mostly more negative than the measured ones. This layer's mean shift is negative from the blank and positive from the stack with no layer, so the calculation doesn't show which way it moves a threshold.", "threshold_shift_of_all_cells_V": {"mean": -0.124, "standard_error": 0.075, "cells": 124, "mean_from_the_stack_with_no_layer": 0.142}, "r2SCAN": {"vacuum_step_hafnia_less_silica_eV": -0.859, "slab_gap_eV": 4.101, "highest_filled_state_shares": {"O": 0.96, "Si": 0.0, "Hf": 0.04, "Ge": 0.0, "Lu": 0.0}, "lowest_empty_state_shares": {"O": 0.61, "Si": 0.02, "Hf": 0.15, "Ge": 0.15, "Lu": 0.07}, "threshold_shift_V": 0.091, "largest_force_left_eV_per_angstrom": 0.103, "dopants": {"Ge": {"effective_coordination_number": 3.97, "oxygen_bond_angstrom": 1.755, "share_of_its_oxygens_on_Si": 0.27, "share_of_its_oxygens_on_Hf": 0.6}, "Lu": {"effective_coordination_number": 5.61, "oxygen_bond_angstrom": 2.231, "share_of_its_oxygens_on_Si": 0.1, "share_of_its_oxygens_on_Hf": 0.8}}, "Si_O_Si_bridges": 45, "oxygens_on_one_Si": 6, "O_O_bonds": 0}, "structure_from_the_learned_potentials": {"cell_angstrom": [10.5, 10.5, 29.0], "elements": "O Si Si O O Si Si O O Si O O O O O O Si Si O O O O O Si O O O O O Si O O Si Si Si O O O O O Si O Si O O Si O Si O O O O O O Si Si Si O Si O Si O O O O O Si Si Si O O O O O Hf O O O O O Hf O Hf O Hf O O O O Hf O O O O O Hf O Hf Hf O Hf O O Hf Hf O O O O Hf O O Hf O O Hf Hf O Hf Hf O Hf Hf O O O Hf O O O O Hf O Hf O O Hf Hf O O O O O O O O Ge Lu O Ge O O Ge O O O Ge O Lu O O Lu O Lu O O", "tags": "1000100101101101111100110000111110100111001011001001100111001011001001112222122121212212112222211222212112121122122112121111112121122112221111111111111111111111111111", "positions_angstrom": [[1.064, 3.784, 10.605], [0.858, 0.258, 6.506], [0.683, 7.931, 6.158], [0.767, 7.976, 7.788], [7.829, 1.848, 12.495], [5.648, 7.048, 6.412], [1.409, 3.101, 6.571], [4.328, 5.582, 12.496], [6.904, 7.275, 5.36], [3.696, 1.428, 11.627], [3.775, 10.312, 11.524], [8.52, 2.298, 8.033], [5.242, 1.85, 11.839], [6.824, 10.11, 11.83], [2.857, 6.079, 7.878], [3.233, 7.933, 12.241], [0.875, 5.283, 11.224], [6.685, 1.184, 11.573], [5.715, 7.865, 11.766], [1.328, 9.698, 12.105], [10.346, 3.455, 6.313], [1.143, 9.414, 5.624], [1.666, 2.083, 15.375], [10.321, 9.966, 11.551], [4.306, 6.373, 5.756], [8.108, 4.556, 6.812], [7.948, 8.412, 7.445], [8.141, 2.042, 5.56], [9.432, 9.322, 12.719], [7.82, 2.724, 9.418], [9.965, 6.018, 11.035], [1.918, 6.186, 10.401], [4.439, 6.9, 11.647], [8.178, 8.204, 5.824], [6.745, 8.773, 10.945], [1.36, 10.481, 8.029], [1.685, 6.778, 5.63], [2.884, 1.851, 10.292], [6.342, 9.257, 9.448], [1.04, 5.229, 12.849], [8.206, 0.493, 6.114], [6.148, 6.028, 7.561], [9.257, 2.334, 11.908], [6.993, 0.261, 7.209], [2.918, 2.073, 12.894], [2.64, 9.182, 11.34], [1.627, 2.932, 8.158], [8.802, 3.104, 6.637], [10.232, 9.425, 9.989], [5.395, 8.51, 7.142], [6.852, 3.969, 9.063], [8.915, 3.165, 10.546], [4.358, 6.693, 10.029], [9.749, 0.4, 6.628], [2.838, 5.842, 6.284], [2.228, 3.165, 9.636], [8.45, 6.34, 10.642], [8.098, 7.9, 10.851], [6.639, 9.308, 7.877], [1.596, 1.596, 5.938], [10.359, 4.583, 13.781], [2.412, 4.269, 5.998], [2.239, 8.861, 9.812], [7.007, 1.474, 10.005], [9.667, 7.594, 5.634], [8.064, 9.692, 5.119], [3.166, 5.814, 9.418], [0.899, 9.18, 8.879], [7.376, 5.182, 8.129], [8.354, 6.041, 9.058], [10.142, 1.067, 11.471], [3.444, 4.23, 9.552], [4.503, 6.612, 22.07], [4.173, 8.362, 23.881], [3.024, 10.112, 23.455], [6.981, 4.862, 23.834], [3.343, 10.038, 19.447], [9.426, 8.365, 23.878], [7.024, 10.115, 21.875], [0.408, 4.498, 15.299], [0.36, 1.362, 22.348], [0.331, 6.796, 17.751], [5.617, 4.861, 22.356], [0.344, 2.647, 17.777], [3.027, 3.112, 23.452], [1.729, 4.867, 23.831], [3.235, 2.765, 19.51], [7.03, 6.606, 21.873], [4.32, 3.041, 15.196], [1.736, 10.365, 16.338], [4.5, 3.112, 22.062], [4.499, 10.115, 22.07], [9.751, 6.616, 22.065], [1.728, 1.362, 23.821], [9.425, 4.867, 23.881], [1.405, 10.05, 19.783], [0.49, 8.345, 20.218], [8.28, 6.612, 23.458], [5.615, 1.364, 22.359], [9.423, 1.358, 23.876], [8.278, 3.113, 23.463], [2.15, 4.474, 17.43], [1.775, 3.116, 21.868], [1.382, 3.195, 19.626], [2.2, 6.545, 17.17], [7.03, 3.113, 21.876], [1.342, 8.641, 15.054], [9.751, 3.116, 22.073], [0.664, 1.396, 20.23], [6.82, 6.543, 19.705], [9.744, 10.112, 22.06], [6.984, 8.362, 23.827], [6.516, 3.015, 15.902], [1.775, 10.109, 21.868], [1.779, 6.612, 21.868], [6.986, 3.046, 19.669], [4.368, 8.412, 18.604], [4.169, 1.367, 23.88], [9.932, 9.011, 14.629], [3.027, 6.611, 23.456], [3.347, 6.435, 15.451], [4.349, 1.422, 18.638], [9.967, 6.633, 19.478], [5.529, 10.16, 18.059], [0.476, 4.913, 20.171], [8.371, 2.543, 16.388], [0.366, 4.866, 22.354], [5.967, 7.231, 18.003], [1.732, 8.364, 23.825], [3.2, 6.841, 18.786], [2.992, 8.706, 16.947], [8.278, 10.112, 23.457], [6.981, 1.366, 23.836], [9.304, 1.146, 17.378], [5.694, 8.396, 20.231], [4.171, 4.858, 23.875], [0.364, 8.366, 22.35], [5.613, 8.363, 22.356], [6.148, 4.943, 16.247], [0.524, 10.333, 17.998], [8.346, 5.31, 19.233], [7.907, 10.124, 17.274], [5.661, 8.724, 15.653], [8.719, 7.907, 15.55], [3.241, 0.07, 14.755], [7.441, 5.439, 11.553], [6.329, 10.146, 16.439], [7.292, 9.977, 19.626], [10.209, 0.212, 15.639], [7.377, 5.267, 13.296], [9.97, 3.18, 13.074], [8.344, 7.963, 19.593], [1.187, 3.426, 16.431], [3.074, 1.068, 17.225], [6.039, 1.036, 15.505], [6.377, 6.476, 14.069], [3.277, 1.811, 14.594], [5.856, 1.413, 20.22], [6.949, 6.95, 16.08], [5.921, 4.755, 20.199], [9.033, 5.51, 13.865], [4.672, 5.053, 14.494], [6.645, 3.811, 13.918], [3.592, 8.426, 14.733], [8.365, 1.534, 19.193], [5.893, 2.674, 17.973]]}, "structure_after_r2SCAN": {"cell_angstrom": [10.5, 10.5, 29.0], "elements": "O Si Si O O Si Si O O Si O O O O O O Si Si O O O O O Si O O O O O Si O O Si Si Si O O O O O Si O Si O O Si O Si O O O O O O Si Si Si O Si O Si O O O O O Si Si Si O O O O O Hf O O O O O Hf O Hf O Hf O O O O Hf O O O O O Hf O Hf Hf O Hf O O Hf Hf O O O O Hf O O Hf O O Hf Hf O Hf Hf O Hf Hf O O O Hf O O O O Hf O Hf O O Hf Hf O O O O O O O O Ge Lu O Ge O O Ge O O O Ge O Lu O O Lu O Lu O O", "tags": "1000100101101101111100110000111110100111001011001001100111001011001001112222122121212212112222211222212112121122122112121111112121122112221111111111111111111111111111", "positions_angstrom": [[1.09, 3.783, 10.594], [0.858, 0.258, 6.506], [0.683, 7.931, 6.158], [0.767, 7.976, 7.788], [7.857, 1.822, 12.488], [5.648, 7.048, 6.412], [1.409, 3.101, 6.571], [4.338, 5.575, 12.451], [6.904, 7.275, 5.36], [3.711, 1.425, 11.602], [3.784, 10.308, 11.498], [8.52, 2.298, 8.033], [5.257, 1.837, 11.832], [6.823, 10.102, 11.829], [2.857, 6.079, 7.878], [3.254, 7.927, 12.198], [0.898, 5.282, 11.206], [6.701, 1.177, 11.57], [5.734, 7.854, 11.744], [1.342, 9.688, 12.087], [10.346, 3.455, 6.313], [1.143, 9.414, 5.624], [1.643, 2.143, 15.299], [10.338, 9.983, 11.54], [4.306, 6.373, 5.756], [8.108, 4.556, 6.812], [7.948, 8.412, 7.445], [8.141, 2.042, 5.56], [9.429, 9.343, 12.69], [7.827, 2.729, 9.42], [9.994, 6.026, 10.994], [1.951, 6.181, 10.396], [4.461, 6.895, 11.61], [8.178, 8.204, 5.824], [6.765, 8.771, 10.938], [1.36, 10.481, 8.029], [1.685, 6.778, 5.63], [2.916, 1.844, 10.257], [6.347, 9.259, 9.446], [1.051, 5.239, 12.831], [8.206, 0.493, 6.114], [6.148, 6.028, 7.561], [9.275, 2.336, 11.901], [6.993, 0.261, 7.209], [2.918, 2.079, 12.847], [2.65, 9.181, 11.314], [1.627, 2.932, 8.158], [8.802, 3.104, 6.637], [10.237, 9.439, 9.983], [5.395, 8.51, 7.142], [6.852, 3.969, 9.063], [8.924, 3.169, 10.542], [4.389, 6.688, 9.993], [9.749, 0.4, 6.628], [2.838, 5.842, 6.284], [2.25, 3.162, 9.625], [8.475, 6.349, 10.617], [8.122, 7.909, 10.823], [6.639, 9.308, 7.877], [1.596, 1.596, 5.938], [10.354, 4.611, 13.754], [2.412, 4.269, 5.998], [2.245, 8.851, 9.792], [7.027, 1.47, 10.005], [9.667, 7.594, 5.634], [8.064, 9.692, 5.119], [3.188, 5.805, 9.407], [0.899, 9.18, 8.879], [7.376, 5.182, 8.129], [8.368, 6.041, 9.037], [10.186, 1.086, 11.466], [3.469, 4.223, 9.536], [4.442, 6.678, 22.012], [4.112, 8.428, 23.822], [2.963, 10.178, 23.396], [6.92, 4.928, 23.776], [3.314, 10.103, 19.37], [9.365, 8.431, 23.82], [6.963, 10.182, 21.817], [0.367, 4.537, 15.282], [0.299, 1.429, 22.29], [0.344, 6.88, 17.701], [5.556, 4.928, 22.298], [0.338, 2.688, 17.724], [2.966, 3.178, 23.394], [1.668, 4.934, 23.772], [3.17, 2.766, 19.42], [6.969, 6.672, 21.815], [4.325, 3.049, 15.128], [1.729, 10.366, 16.271], [4.439, 3.178, 22.003], [4.438, 10.181, 22.012], [9.69, 6.682, 22.007], [1.667, 1.429, 23.762], [9.364, 4.934, 23.823], [1.385, 10.124, 19.744], [0.458, 8.429, 20.161], [8.219, 6.679, 23.4], [5.554, 1.431, 22.301], [9.362, 1.424, 23.818], [8.217, 3.18, 23.405], [2.151, 4.532, 17.364], [1.714, 3.182, 21.81], [1.334, 3.25, 19.595], [2.201, 6.593, 17.108], [6.969, 3.179, 21.818], [1.343, 8.64, 15.003], [9.69, 3.183, 22.014], [0.6, 1.457, 20.175], [6.806, 6.611, 19.649], [9.684, 10.179, 22.002], [6.923, 8.428, 23.768], [6.534, 3.024, 15.827], [1.714, 10.176, 21.809], [1.718, 6.678, 21.81], [6.914, 3.065, 19.608], [4.342, 8.462, 18.544], [4.108, 1.433, 23.822], [9.934, 9.01, 14.595], [2.966, 6.678, 23.398], [3.362, 6.467, 15.39], [4.309, 1.456, 18.546], [9.955, 6.717, 19.412], [5.527, 10.2, 17.988], [0.41, 4.975, 20.113], [8.382, 2.55, 16.315], [0.305, 4.933, 22.295], [5.943, 7.288, 17.946], [1.67, 8.431, 23.767], [3.181, 6.892, 18.732], [3.005, 8.735, 16.871], [8.217, 10.178, 23.398], [6.92, 1.433, 23.777], [9.299, 1.173, 17.332], [5.644, 8.459, 20.175], [4.11, 4.924, 23.817], [0.303, 8.432, 22.292], [5.552, 8.43, 22.298], [6.155, 4.951, 16.191], [0.553, 10.411, 17.947], [8.333, 5.449, 19.089], [7.916, 10.151, 17.21], [5.68, 8.748, 15.579], [8.729, 7.916, 15.533], [3.213, 0.081, 14.667], [7.456, 5.453, 11.515], [6.342, 10.168, 16.375], [7.253, 10.022, 19.576], [10.21, 0.213, 15.587], [7.384, 5.295, 13.256], [9.97, 3.202, 13.059], [8.315, 8.054, 19.574], [1.19, 3.466, 16.385], [3.103, 1.102, 17.082], [6.063, 1.051, 15.425], [6.376, 6.501, 14.026], [3.258, 1.823, 14.556], [5.784, 1.467, 20.161], [6.946, 6.963, 16.043], [5.92, 4.81, 20.129], [9.043, 5.559, 13.798], [4.665, 5.066, 14.461], [6.676, 3.823, 13.86], [3.616, 8.452, 14.663], [8.315, 1.57, 19.129], [5.868, 2.693, 17.893]]}, "run_times": ["melt and quench of 2 cells with the learned potential PET-MAD, 64 runs (166 atoms): 2,081 to 5,269 s each on 4 vCPUs (AMD EPYC, Intel Xeon).", "r²SCAN relaxation, 128 runs (166 atoms): 111 to 739 s each on 16 vCPUs (AMD EPYC, Intel Xeon).", "HSE06 single point, 4 runs (166 atoms): 415 to 2,049 s each on 16 vCPUs (AMD EPYC, Intel Xeon)."]}